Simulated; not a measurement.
{"formula": "Sr2Ag2Au4Al", "space_group": "I4/mmm", "property": "Bader charges", "method": {"name": "r²SCAN, with Bader's analysis of the density", "program": "our DFT code", "known_error": "In our tests on over 100 crystals, our DFT code's and VASP's mean charges of an element differed by 0.01 e in the median, and by about 0.3 e at most, in perchlorates, where our DFT code's match a calculation with all the electrons."}, "notes": ["A Bader charge is not an oxidation state: in a salt it's usually smaller, and in an alloy it also counts how the atoms share the space.", "Our own script averages the atoms' charges, and gives any maximum of the density on a bond between two like atoms of a non-metal or metalloid to those atoms.", "Electrons between the atoms, as in an electride, count as an atom's unless the density has a maximum there.", "The values leave out spin–orbit coupling."], "structure": {"cell": {"a": 6.693, "c": 9.004}, "sites": [["Sr", "4d", 0, 0.5, 0.25], ["Ag", "4e", 0, 0, 0.2921], ["Au", "8h", 0.2707, 0.2707, 0], ["Al", "2a", 0, 0, 0]], "relaxed_in": "r²SCAN", "starting_structure": "a calculated one from the Alexandria database"}, "values": {"mean_charges_e": {"Sr": 1.45, "Ag": -0.39, "Au": -0.98, "Al": 1.8}, "mean_basin_volumes_Å3": {"Sr": 18.2, "Ag": 23.0, "Au": 27.9, "Al": 7.5}}, "ground_state": {"method": "r²SCAN", "program": "our DFT code", "energy_above_hull_meV_per_atom": 94, "magnetic_order": "none"}, "run_times": {"this_property": ["Our DFT code, r²SCAN single point with Bader charges (9 atoms, 432 k-points): 39 s on 4 vCPUs (Intel Xeon)."]}}